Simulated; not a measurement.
{"formula": "V2RuIr", "space_group": "P2_1/m", "property": "Mössbauer parameters", "of": {"nucleus": "99Ru"}, "method": {"name": "r²SCAN", "program": "dft", "known_error": "In our tests its isomer shifts missed 11 measured ones by 0.06 mm/s on average, of a range of 1.9."}, "notes": ["The parameters are for atoms at rest. Velocities are for the γ ray of 89.4 keV. The coupling is eQVzz, for the excited level's tabulated quadrupole moment Q of +231 mb (Stone, IAEA, INDC(NDS)-0833, 2021).", "The hyperfine field rests on the calculated magnetic order, leaves out its orbital and dipolar parts, which can be as large, and isn't given as a value. In our tests on two oxides, with parallel spins, it was 0.9 and 2.9 times the measured one.", "The isomer shift is against Ru metal, from the density at the nucleus by a straight line that is fitted to the measured shifts of 11 sites. Four of those are complex ions, which we calculated in salts of our own choice. We haven't compared this nucleus's calculated couplings with measured ones.", "Spin–orbit coupling is left out, which can move the gradients at and beside Ir. In our tests it moved some heavy elements' by next to nothing, and Bi's in Bi₂Se₃ by over half.", "The gradients are those of the magnetic state, whose order, uneven filling of the orbitals or slight distortion can give a site a gradient or an asymmetry that the structure's symmetry forbids.", "The remaining notes are on the crystal's structure and ground state.", "r²SCAN can give a metal moments that are too large, or that the real one lacks, and can choose the wrong order."], "caution": "The crystal's structure or ground state is in some doubt; see the notes after the results.", "values": {"sites": {"Ru": {"isomer_shift_mm_per_s": 0.06, "quadrupole_coupling_mm_per_s": 0.25, "Vzz_1e21_V_per_m2": 3.19, "asymmetry": 0.58, "Vzz_axis": "along c (towards a neighbouring V)", "contact_hyperfine_field_T": null}}}, "structure": {"cell": {"a": 5.171, "b": 4.105, "c": 5.18, "beta": 98.83}, "sites": [["V", "2e", 0.0929, 0.25, 0.4034], ["V", "2e", 0.6484, 0.25, 0.8288], ["Ru", "2e", 0.6005, 0.25, 0.3459], ["Ir", "2e", 0.1575, 0.25, 0.9088]], "relaxed_in": "r²SCAN", "starting_structure": "a calculated one from the Alexandria database"}, "ground_state": {"method": "r²SCAN", "program": "dft", "energy_above_hull_meV_per_atom": 19, "magnetic_order": "ferromagnetic", "kind_of_order_is_decided_in_this_method": false}, "notes_on_the_results": {"notes": ["At Ru the calculation gives a contact hyperfine field of −3.5 T, counted as positive along the crystal's net spin moment.", "By Löwdin's projections, Ru's d orbitals hold 7.35 electrons, and dxy + dx²−y² − (dxz + dyz)/2 − dz² is +0.05, with z along the axis of Vzz. These counts move charge from anions to cations, so they compare only between sites with like neighbours, and to about 0.03 electron. A positive imbalance makes Vzz more positive, but uneven p orbitals, which aren't counted, often outweigh it.", "The remaining notes are on the crystal's structure and ground state.", "The magnetic order is undecided, since the lowest states are too close to rank with confidence."]}, "run_times": {"this_property": ["r²SCAN single point with electric field gradients, 2 runs (8 atoms, spin-polarised): 67 s (1,680 k-points) and 3.1 min (3,696 k-points) on 16 vCPUs (AMD EPYC).", "r²SCAN single point (8 atoms, 768 k-points, spin-polarised): 53 s on 16 vCPUs (AMD EPYC).", "Together these used 82 vCPU-minutes."]}}